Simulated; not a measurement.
{"molecule": "CH2FCH2", "what": "The cross section and rate for the ionisation of 2-fluoroethyl radical by electrons, with its polarisability, in the gas", "formula": "C2H4F", "smiles": "[CH2]CF", "about": "Each species is calculated as one molecule in vacuum, in its lowest form found. Molecules are chosen to fill series, and some have never been made.", "series": ["The ions of fluoroethyl radicals, in the gas"], "method": {"structure": "The lowest form found of the neutral, a doublet, from starts that the learned potential OrbMol-v2 proposed. It was relaxed in ωB97X-D3(BJ), in PySCF.", "cross_section": "The binary-encounter-Bethe (BEB) model of Kim and Rudd (Phys. Rev. A 50, 3954), a formula with no fitted constant, on the binding and kinetic energies of Hartree–Fock orbitals from PySCF 2.15.1. Those are in def2-TZVP. The level with the largest share (100%) of the orbital that ωB97X-D3(BJ)'s ion lacks is moved to ωB97M-V's vertical ionisation energy, as is any that lies above that, and the others keep Hartree–Fock's energies, which are often too deep. The rates depend strongly on those levels, so they're rougher than the peak. It's the total over all the ions that a collision gives, but leaves out excitation followed by autoionisation. Orbitals of like energies are listed together.", "on_G₀W₀'s_levels": "The same sum, on ωB97X-D3(BJ)'s orbitals in that basis, with their binding energies from PySCF's G₀W₀ (density-fitted, by analytic continuation), and with no level moved. Each estimates a band of the photoelectron spectrum, without spin–orbit coupling, though beyond about 20 eV a real band often breaks up into satellites. Levels that DFT puts deeper than 40 eV only keep DFT's energies, and are marked so. A level's make-up is Löwdin's, in the free atoms' orbitals. Each spin has levels of its own, which only roughly stand for the ion's multiplets.", "dipole_and_polarisability": "ωB97M-V without its VV10 term, in PySCF, with all electrons in x2c-TZVPPall and diffuse functions. The polarisability is the electronic part alone, from the dipole in small static fields."}, "checks_against_measurements": ["On 13 measured peak cross sections of main-group molecules (etchants, CO2 and halides of Si, Ga, Ge and Sn), BEB on Hartree–Fock's levels is off by a mean of 1.54 Å² (20.6%), and it misses the limits that were set beforehand (20% in values, 50% in their differences, and 85% of those with the right sign). Its mean signed error is -9.8%, and its largest is 3.71 Å². Its differences between related molecules are 38% off, and 10 of the 11 that are clearly not zero have the right sign. On those 13, BEB on G₀W₀'s levels is off by 22.7%, and misses the limits too. On 7 more (alcohols, oxides of nitrogen and C2H2), which are too few to judge, the two are off by 12.5% and 20.6%, or 16.1% and 19.5% with a rough value for SiMe4.", "The rates, and the cross sections away from the peak, aren't checked.", "On 240 measured photoelectron bands up to 20 eV, of 50 small closed-shell molecules with no metal (matched in order), G₀W₀ is off by a mean of 0.24 eV (1.6%) and at most 1.0 eV, which passes the limit of 3% that was set beforehand. On 58 measured first bands of closed shells, many with heavy atoms, G₀W₀ is off by a mean of 0.15 eV (1.3%) and at most 0.5 eV, which passes the limit of 3% that was set beforehand. Radicals' aren't checked.", "On 16 measured polarisabilities (of hydrides, halides, three metallocenes and OsO4), ωB97M-V is off by a mean of 0.31 Å³ (3.6%), which passes the limit of 6% that was set beforehand, as do its trends. It had no case like this one, so this counts as unchecked."], "vertical_ionisation_energy_eV": {"ωB97M-V": 9.1, "PBE0-D3(BJ)": 9.27, "r²SCAN-D4": 9.33, "B2GP-PLYP-D3(BJ)": 9.21, "CCSD(T)": 9.24}, "Hartree–Fock_orbitals_[binding_eV,kinetic_eV,electrons]": [[10.2, 33.7, 1, "moved to the ionisation energy"], [14.2, 50.5, 2], [14.6, 52.2, 2], [15.7, 39.3, 1], [16.0, 42.3, 1], [17.8, 63.8, 2], [18.8, 61.6, 2], [19.1, 55.0, 2], [22.2, 41.7, 1], [23.5, 44.5, 1], [27.3, 45.2, 1], [28.5, 43.0, 1], [43.0, 100.2, 2], [306.8, 436.0, 4], [714.9, 1013.4, 2]], "BEB_cross_section_Å²": {"10 eV": 0.0726, "12 eV": 0.237, "15 eV": 0.499, "20 eV": 1.41, "30 eV": 3.27, "50 eV": 5.12, "70 eV": 5.72, "100 eV": 5.82, "200 eV": 4.92, "500 eV": 3.03, "1000 eV": 1.88}, "its_peak": {"eV": 90, "Å²": 5.84}, "BEB_rate_coefficient_for_Maxwellian_electrons_m³_per_s": {"kT = 2 eV": {"value": 1.2e-16, "with_the_methods'_highest_and_lowest_ionisation_energies": [1e-16, 1.2e-16]}, "kT = 3 eV": {"value": 8.5e-16, "with_the_methods'_highest_and_lowest_ionisation_energies": [7.9e-16, 8.5e-16]}, "kT = 5 eV": {"value": 5.6e-15, "with_the_methods'_highest_and_lowest_ionisation_energies": [5.4e-15, 5.6e-15]}, "kT = 10 eV": {"value": 3.3e-14, "with_the_methods'_highest_and_lowest_ionisation_energies": [3.2e-14, 3.3e-14]}}, "on_G₀W₀'s_levels": {"G₀W₀_levels_[binding_eV,kinetic_eV,electrons,make-up]": [[9.3, 34.1, 1, "87% C 2p"], [13.2, 67.5, 3, "58% F 2p, 25% C 2p"], [13.4, 65.5, 1, "56% F 2p, 25% C 2p"], [15.0, 39.5, 2, "46% C 2p, 33% H 1s"], [16.3, 56.2, 1, "43% F 2p, 41% C 2p"], [16.4, 55.8, 1, "44% C 2p, 42% F 2p"], [17.1, 51.2, 1, "43% F 2p, 39% C 2p"], [17.5, 49.1, 2, "41% C 2p, 38% F 2p"], [17.5, 51.0, 1, "40% F 2p, 38% C 2p"], [20.6, 42.8, 1, "33% C 2s, 30% H 1s"], [21.2, 44.4, 1, "33% C 2s, 29% H 1s"], [24.5, 46.0, 1, "55% C 2s, 21% H 1s"], [25.1, 44.9, 1, "57% C 2s, 21% H 1s"], [37.3, 99.5, 2, "79% F 2s"], [280.8, 435.5, 4, "99% C 1s", "DFT's"], [673.2, 1012.8, 2, "100% F 1s", "DFT's"]], "BEB_cross_section_Å²": {"10 eV": 0.05, "12 eV": 0.205, "15 eV": 0.557, "20 eV": 1.68, "30 eV": 3.76, "50 eV": 5.74, "70 eV": 6.35, "100 eV": 6.43, "200 eV": 5.39, "500 eV": 3.31, "1000 eV": 2.05}, "its_peak": {"eV": 88, "Å²": 6.46}, "BEB_rate_coefficient_for_Maxwellian_electrons_m³_per_s": {"kT = 2 eV": 1.1e-16, "kT = 3 eV": 9.1e-16, "kT = 5 eV": 6.4e-15, "kT = 10 eV": 3.7e-14}, "agreement": "Its first level, at 9.33 eV, is 3% above ωB97M-V's vertical ionisation energy. Its peak is 11% above that on Hartree–Fock's levels, and its rate at kT = 3 eV is 6% above theirs."}, "in_ωB97M-V": {"dipole_moment_D": 1.92, "mean_polarisability_Å³": 4.29}, "atoms_in_ωB97X-D3(BJ)_Å": "C 0.000 0.000 0.000; C -1.462 -0.026 0.214; F -2.041 1.180 -0.180; H 0.410 0.565 -0.828; H 0.649 -0.638 0.586; H -1.714 -0.193 1.267; H -1.949 -0.814 -0.381", "run_times": ["ωB97X-D3(BJ) relaxations of a neutral species, with its vibrations, and its single points in four functionals and with spin–orbit coupling, and its ions at that structure, its Hartree–Fock orbitals and its dipole in small fields, in PySCF (7 atoms): 199 s on 4 vCPUs (AMD EPYC).", "ωB97X-D3(BJ) single points of a neutral and its cation, with the neutral's Hartree–Fock orbitals and G0W0 levels, in PySCF (7 atoms): 16 s on 4 vCPUs (AMD EPYC)."]}